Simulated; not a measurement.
{"formula": "ZrNi2", "space_group": "Fd-3m", "property": "vacancy", "of": {"defect": "Zr vacancy", "charge": 0}, "method": {"name": "r²SCAN supercell, relaxed in a fixed cell", "program": "dft", "known_error": "In 25 pure metals the vacancy's energy was 0.3 eV from the measured one on average and up to 1.1 eV off; no alloy or metallic compound was checked, and of magnetic compounds only two oxides, whose O vacancies were 0.3 and 0.9 eV too high."}, "notes": ["It is in a supercell of 48 atoms that repeats every 9.8 Å.", "The remaining notes are on the crystal's structure and ground state.", "A real form can lie above another if it is made at high pressure or temperature. DFT can also misrank two forms, as r²SCAN puts rutile above anatase, and hcp Co above bcc."], "caution": "Some of these results are doubtful; see the notes after them.", "structure": {"origin_choice": 2, "cell": {"a": 6.913}, "sites": [["Zr", "8a", 0.125, 0.125, 0.125], ["Ni", "16d", 0.5, 0.5, 0.5]], "relaxed_in": "r²SCAN", "starting_structure": "a calculated one from the Materials Project"}, "values": {"formation_energy_with_its_atom_put_in_its_element_eV": -1.2, "the_same_with_no_atom_moved_eV": 2.3, "element_as": "ω-Zr (space group P6/mmm, lower in r²SCAN than its usual form)", "change_of_net_moment_muB": 0.0}, "ground_state": {"method": "r²SCAN", "program": "dft", "energy_above_hull_meV_per_atom": 56, "magnetic_order": "none"}, "notes_on_the_results": {"notes": ["Since its energy is below zero, the perfect crystal would give up some Zr to the element.", "Relaxing moves the nearest atoms: 12 Ni by 0.09 Å outwards; 4 Zr by 0.68 Å inwards.", "One Zr lies 6.9 Å away, about as far as the supercell reaches, yet its bond to one Zr, which is 5.7 Å from the defect, goes from 2.99 to 3.12 Å. So the distortion may be that of the defect and its copies together, and a lone one's may differ. A learned potential (PET-OMat) gave DFT its first guess, and found no other low minimum by pushing the atoms around this vacancy. From the undistorted crystal, DFT reached the same energy.", "The remaining notes are on the crystal's structure and ground state.", "Another structure of this formula, one from Alexandria in space group Cmcm, lies 40 meV per atom below the crystal."]}, "run_times": {"this_property": ["The learned potential PET-OMat, relaxations of a supercell with a vacancy (47 atoms, 1 defect position): 33 s on 16 vCPUs (AMD EPYC).", "r²SCAN relaxation in a fixed cell, 3 runs (3×3×3 k-mesh): from 14 s (47 atoms, 7 steps) to 23 s (48 atoms, 5 steps) on 16 vCPUs, summing to 54 s.", "r²SCAN single point, 5 runs (47 atoms): from 22 s (3×3×3 k-mesh, spin-polarised) to 63 s (6×6×6 k-mesh) on 16 vCPUs, summing to 3.3 min.", "r²SCAN single point, 3 runs: from 2 s (6 atoms, 6×6×6 k-mesh) to 19 s (47 atoms, 3×3×3 k-mesh) on 4 vCPUs (AMD EPYC), summing to 25 s.", "Together these used 77 vCPU-minutes.", "Its runs, timed or not, include those on the perfect crystal, but not any shared ones behind its element's energy."]}}